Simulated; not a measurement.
{"formula": "BaGdCuTe3", "space_group": "Cmcm", "property": "lattice thermal conductivity", "of": {"temperature_K": 300}, "method": {"name": "the phonons' Boltzmann equation with three-phonon, four-phonon and isotope scattering but none by spins, and wave-like tunnelling between branches, on forces from r²SCAN+rVV10", "program": "The DFT code, phono3py 4.13 and FourPhonon 1.3, with our own scripts for the force constants", "known_error": "In our test of r²SCAN near 300 K on 44 crystals that are bonded in three dimensions, it lay typically 13% above single crystals' measured values and 50% above polycrystals', and one in ten was off by a factor of 2. None of those was a metal or a magnet, or held hydrogen."}, "notes": ["The crystal is taken as perfectly ordered, and any mixing of its elements on one kind of site, as in a solid solution, would usually lower the conductivity, and greatly if their masses differ widely.", "The conductivity is a mean over directions, for the perfect lattice as it is at 0 K, whether or not that survives to this temperature.", "The force constants were fitted to the forces in 118 randomly displaced supercells, with Born charges found by perturbation theory with PBEsol, on the crystal as relaxed in that.", "The forces are those of the antiferromagnetic state that was calculated, at 0 K. Heat that the spins carry is left out, and so is their scattering of phonons. That scattering would lower the lattice's part, above all where the spins are disordered. In our test at 300 K, MnF₂, MnO and MnTe, and NiO and Fe₂O₃ with a U, came out at 0.7 to 1.4 times their measured conductivities, but Cr₂O₃ at 3.4 times.", "The strongest bonds set the cubic forces' share, which says little of a loosely held atom.", "The carriers' medians are weighted by the heat that each mode carries, and that of the free path needn't be the product of the other two. These medians follow whichever modes still carry the heat, so more scattering can raise them.", "The carriers' speed along a direction is only its part that way, and the figures that name no direction are of the mean.", "Branches are counted from the lowest at each wavevector.", "The phonons' mesh has 750 wavevectors, and a listed mode's share of the heat is that of all its equivalent wavevectors together. The modes nearest Γ also stand for the longer waves that the mesh misses, so their shares, and those of the lowest frequencies, depend on the mesh.", "Tunnelling between branches is in the conductivity, and is left out of the shares of the heat and of the medians.", "An element's sites are numbered in the order in which the structure lists them.", "The heat capacity and the diffusivity too are the vibrations' alone.", "Wavevectors q are in the reciprocal axes of the conventional cell. After ≡ comes the shortest equivalent one.", "The values leave out spin–orbit coupling.", "The remaining notes are on the crystal's structure and ground state.", "Without spin–orbit coupling, a narrow gap in r²SCAN+rVV10 of a compound of Sb, Te, Hg or Tl can be too wide as well as too narrow.", "With spin–orbit coupling a gap in r²SCAN+rVV10 is usually too narrow, so it needn't be nearer the real one than the gap without.", "r²SCAN+rVV10 can choose the wrong magnetic order, or give one to a crystal that really has none."], "caution": "Some of these results are doubtful; see the notes after them.", "values": {"conductivity_W_per_m_K": 1.5, "conductivity_by_axis_W_per_m_K": {"a": 2.4, "b": 0.94, "c": 1.3}, "isotopically_pure_conductivity_W_per_m_K": 1.6, "conductivity_in_100_nm_grains_W_per_m_K": 1.2, "conductivity_by_axis_within_one_100_nm_grain_W_per_m_K": {"a": 1.9, "b": 0.65, "c": 1.1}, "frequency_below_which_heat_is_carried_in_100_nm_grains_cm-1": {"50%": 41, "90%": 97}, "percent_of_heat_by_the_lowest_three_branches_in_100_nm_grains": 53, "lattice_thermal_diffusivity_mm2_per_s": 1.2, "isochoric_heat_capacity_MJ_per_m3_K": 1.3, "heat_carriers": {"median_free_path_nm": 18, "median_speed_km_per_s": 1.5, "median_lifetime_ps": 11, "percent_of_heat_capacity_that_carries_half_the_heat": 2.0}, "heat_carriers_along_the_best_direction": {"median_speed_km_per_s": 1.4, "median_lifetime_ps": 11, "percent_of_heat_capacity_that_carries_half_the_heat": 1.3}, "heat_carriers_along_the_worst_direction": {"median_speed_km_per_s": 1.3, "median_lifetime_ps": 22, "percent_of_heat_capacity_that_carries_half_the_heat": 0.22}, "frequency_below_which_heat_is_carried_cm-1": {"50%": 35, "90%": 92}, "percent_of_heat_by_frequency_cm-1": {"0 to 20": 23, "20 to 40": 35, "40 to 60": 20, "60 to 80": 8, "80 to 100": 6, "100 to 120": 4, "over 120": 3}, "percent_of_heat_by_branch": {"1": 19, "2": 23, "3": 20, "4": 5, "5": 5, "6": 2, "7 to 36": 26}, "modes_that_carry_the_most_heat": [{"branch": 3, "at": "q = (1/15, 0, 0)", "equivalent_wavevectors": 2, "frequency_cm-1": 18, "speed_km_per_s": 3.5, "lifetime_ps": 64, "percent_of_heat": 3.0}, {"branch": 3, "at": "q = (0, 1/5, 0)", "equivalent_wavevectors": 2, "frequency_cm-1": 13, "speed_km_per_s": 2.9, "lifetime_ps": 100, "percent_of_heat": 2.8}, {"branch": 2, "at": "q = (1/15, 1/5, 0)", "equivalent_wavevectors": 4, "frequency_cm-1": 12, "speed_km_per_s": 1.7, "lifetime_ps": 150, "percent_of_heat": 2.7}, {"branch": 3, "at": "q = (1/15, 1/5, 0)", "equivalent_wavevectors": 4, "frequency_cm-1": 24, "speed_km_per_s": 3.5, "lifetime_ps": 24, "percent_of_heat": 1.8}, {"branch": 3, "at": "q = (1/15, 0, 1/5)", "equivalent_wavevectors": 4, "frequency_cm-1": 25, "speed_km_per_s": 3.0, "lifetime_ps": 19, "percent_of_heat": 1.3}, {"branch": 3, "at": "q = (1/15, 1/5, 1/5)", "equivalent_wavevectors": 8, "frequency_cm-1": 28, "speed_km_per_s": 2.9, "lifetime_ps": 12, "percent_of_heat": 1.2}, {"branch": 1, "at": "q = (0, 1/5, 1/5)", "equivalent_wavevectors": 4, "frequency_cm-1": 12, "speed_km_per_s": 1.8, "lifetime_ps": 53, "percent_of_heat": 1.2}, {"branch": 2, "at": "q = (1/15, 0, 1/5)", "equivalent_wavevectors": 4, "frequency_cm-1": 16, "speed_km_per_s": 1.9, "lifetime_ps": 42, "percent_of_heat": 1.1}], "heat_capacity_weighted_anharmonic_linewidth_percent_of_frequency": 2.4, "cubic_forces_at_classical_thermal_displacements_percent_of_harmonic": 21, "four_phonon_percent_of_heat_carrying_phonons_scattering": 13, "tunnelling_percent_of_conductivity": 9}, "structure": {"cell": {"a": 4.427, "b": 14.799, "c": 11.428}, "sites": [["Ba", "4c", 0, 0.2513, 0.25], ["Gd", "4a", 0, 0, 0], ["Cu", "4c", 0, 0.5331, 0.25], ["Te", "4c", 0, 0.9306, 0.25], ["Te", "8f", 0, 0.3618, 0.5633]], "relaxed_in": "r²SCAN+rVV10", "starting_structure": "a calculated one from the Materials Project"}, "ground_state": {"method": "r²SCAN+rVV10", "program": "dft", "energy_above_hull_meV_per_atom": 0, "magnetic_order": "antiferromagnetic", "kind_of_order_is_decided_in_this_method": false}, "notes_on_the_results": {"notes": ["The conductivity would be 16% higher without four-phonon scattering, and 3% lower in the relaxation-time approximation.", "Our own correction for the longest sound waves, which phono3py's mesh samples poorly, gives 8% of the conductivity.", "The grains' walls are taken to scatter every phonon. The conductivity in grains includes 0.14 W/(m K) of tunnelling, which was calculated again with the walls' scattering added to the modes' widths. The values by axis within one grain include tunnelling.", "Tunnelling isn't calculated again for the mean values without four-phonon scattering and with one isotope of each element, but is held at 0.14 W/(m K).", "By the fitted force constants, the lowest optical mode at Γ is 33 cm⁻¹, with 43% of its kinetic energy on Te (30% on Te2 and 12% on Te1), 32% on Gd and 25% on Ba; and the lowest mode of the waves that double the cell, at the zone-boundary point q = (1, 0, 0) ≡ (0, 1, 0), is 11 cm⁻¹, moving the atoms mostly along c, with 45% of its kinetic energy on Te (31% on Te2 and 14% on Te1), 29% on Gd and 24% on Ba. Under 40 cm⁻¹ the fit can be off by tens of cm⁻¹, and can hide a weak instability. A mode can be low because its atoms are heavy, so these shares needn't show which atom is held most loosely.", "A separate calculation of its harmonic spectrum, by frozen waves, found no imaginary mode at its own wavevectors.", "The remaining notes are on the crystal's structure and ground state.", "The magnetic order is undecided, since the lowest states are too close to rank with confidence.", "The gap depends on the order: in r²SCAN+rVV10 and on the same k-points, another state, with a net moment of 7.0 μB per formula unit, has a gap that is 0.20 eV narrower."]}, "run_times": {"this_property": ["Drawing of randomly displaced supercells: 1 s on 4 vCPUs (Intel Xeon).", "r²SCAN+rVV10 single point, 56 runs (spin-polarised): from 27 s (48 atoms, 4 k-points) to 2.4 min (60 atoms, 12 k-points) on 16 vCPUs, summing to 54 min.", "r²SCAN+rVV10 single point, 50 runs (spin-polarised): from 53 s (36 atoms, 8 k-points) to 11 min (60 atoms, 4 k-points) on 4 vCPUs, summing to 2.3 h.", "r²SCAN+rVV10 single point, 16 runs (spin-polarised): from 4 s (36 atoms, 2×2×2 k-mesh) to 5 s (60 atoms, 2×2×2 k-mesh) on one H100 GPU, summing to 72 s.", "PBEsol single point (12 atoms, 24 k-points, spin-polarised): 8 s on 4 vCPUs (AMD EPYC 9R45).", "PBEsol single point, 2 runs (12 atoms, spin-polarised): 16 s (120 k-points) and 20 s (160 k-points) on 16 vCPUs (AMD EPYC).", "PBEsol relaxation (12 atoms, 81 k-points, spin-polarised, 5 steps): 20 s on 16 vCPUs (AMD EPYC).", "PBEsol single point with band energies (12 atoms, 120 k-points, bands at 111 k-points, spin-polarised): 22 s on 16 vCPUs (AMD EPYC).", "PBEsol single point with band energies (12 atoms, 120 k-points, bands at 10 k-points, spin-polarised): 43 s on 4 vCPUs (Intel Xeon Platinum 8488C).", "PBEsol DFPT permittivity and Born charges with their ground state (12 atoms, 120 k-points, 864-point k-mesh for the field's response in a reduced basis, spin-polarised): 26 min on 32 vCPUs (Intel Xeon).", "phono3py and FourPhonon, phonon Boltzmann transport with three-phonon scattering and randomly sampled four-phonon processes, after a fit of force constants to given forces (12 atoms, 750 three-phonon q-points): 3.1 min on 16 vCPUs (AMD EPYC).", "Together these used 39 vCPU-hours and 72 s of an H100."]}}